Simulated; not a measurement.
{"formula": "TcCl4", "space_group": "Pbca", "property": "electric field gradients and quadrupole couplings", "method": {"name": "r²SCAN+rVV10", "program": "dft", "known_error": "In our tests on 74 crystals, none a known magnet or with a U, 83 quadrupole couplings lay typically 10% from the measured ones, but small ones can be far off, and in four salts with nearly degenerate d orbitals Fe's Mössbauer splittings were mostly 1.6 to 3 times too large."}, "notes": ["The gradients are for atoms at rest. Vzz is the tensor's principal value of largest size. A coupling is the size of eQVzz/h, for the isotope's tabulated quadrupole moment Q (Stone, IAEA, INDC(NDS)-0833, 2021). A site's number counts its element's sites in the structure's order.", "The gradients are those of the magnetic state, whose order, uneven filling of the orbitals or slight distortion can give a site a gradient or an asymmetry that the structure's symmetry forbids. Where it makes a site's atoms differ, the largest is given. An NQR line leaves out the hyperfine field of that order, which would split it.", "The remaining notes are on the crystal's structure and ground state.", "Without a U, the gap in r²SCAN+rVV10 of a compound with moments on an open d shell can be several times too narrow.", "r²SCAN+rVV10 can choose the wrong magnetic order, or give one to a crystal that really has none."], "structure": {"cell": {"a": 6.022, "b": 11.542, "c": 13.978}, "sites": [["Tc", "8c", 0.0962, 0.1284, 0.1782], ["Cl", "8c", 0.0544, 0.7482, 0.4303], ["Cl", "8c", 0.0778, 0.7444, 0.1917], ["Cl", "8c", 0.2294, 0.5122, 0.3084], ["Cl", "8c", 0.2468, 0.0088, 0.0695]], "relaxed_in": "r²SCAN+rVV10", "starting_structure": "a measured one from the Crystallography Open Database"}, "values": {"sites": {"Tc": {"Vzz_1e21_V_per_m2": 3.52, "asymmetry": 0.18, "isotope": "99Tc", "quadrupole_coupling_size_MHz": 11.0, "highest_NQR_line_MHz": 1.82}, "Cl1": {"Vzz_1e21_V_per_m2": 16.6, "asymmetry": 0.2, "Vzz_axis": "towards a neighbouring Tc", "isotope": "35Cl", "quadrupole_coupling_size_MHz": 32.9, "highest_NQR_line_MHz": 16.5}, "Cl2": {"Vzz_1e21_V_per_m2": -14.5, "asymmetry": 0.51, "Vzz_axis": "at 90° to its shortest bond (to Tc)", "isotope": "35Cl", "quadrupole_coupling_size_MHz": 28.6, "highest_NQR_line_MHz": 14.9}, "Cl3": {"Vzz_1e21_V_per_m2": -14.5, "asymmetry": 0.51, "Vzz_axis": "at 90° to its shortest bond (to Tc)", "isotope": "35Cl", "quadrupole_coupling_size_MHz": 28.6, "highest_NQR_line_MHz": 14.9}, "Cl4": {"Vzz_1e21_V_per_m2": 16.5, "asymmetry": 0.2, "Vzz_axis": "towards a neighbouring Tc", "isotope": "35Cl", "quadrupole_coupling_size_MHz": 32.6, "highest_NQR_line_MHz": 16.4}}}, "ground_state": {"method": "r²SCAN+rVV10", "program": "dft", "energy_above_hull_meV_per_atom": 0, "magnetic_order": "antiferromagnetic"}, "notes_on_the_results": {"notes": ["By Löwdin's projections, Cl1's p orbital along the axis of Vzz holds 1.56 electrons, and the two across it 1.86 each on average; Cl2's p orbital along the axis of Vzz holds 1.92 electrons, and the two across it 1.70 each on average; Cl4's p orbital along the axis of Vzz holds 1.56 electrons, and the two across it 1.86 each on average. These counts move charge from anions to cations, so they compare only between sites with like neighbours, and to about 0.03 electron. In our tests such counts followed large changes of a gradient, but not always those of about 10%."]}, "run_times": {"this_property": ["r²SCAN+rVV10 single point with electric field gradients (80 atoms, 3×3×3 k-mesh, spin-polarised): 9.8 min on 16 vCPUs (AMD EPYC).", "r²SCAN+rVV10 single point (80 atoms, 3×3×3 k-mesh, spin-polarised): 16 min on 16 vCPUs (AMD EPYC).", "Together these used 6.8 vCPU-hours."]}}